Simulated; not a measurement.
{"formula": "Nd2SiO5", "space_group": "P2_1/c", "property": "relaxed structure and formation energy", "method": {"name": "r²SCAN", "program": "our DFT code", "known_error": "On compounds of trivalent lanthanides with 4f in the core in our tests, it missed measured volumes by 1.5% and five formation enthalpies by 0.1 eV per atom on average. Its competing phases and elements may have used any of our builds. Put on one zero, their energies agreed within 0.13 meV per atom in nine of ten, but about one magnetic run in fifty ended in another state."}, "notes": ["A learned potential took the relaxation's first steps, and DFT finished it. No distortion of lower symmetry was looked for, except any that an order of spins or orbitals brings, so the crystal may be unstable against one.", "The hull is built from a list of measured and predicted phases of these elements, in the same method. Most of those were relaxed by a learned potential and then loosely by DFT, which in a few left the potential's cell as it was.", "A label such as Nd1 counts that element's sites, in the structure's order.", "The formation energy is relative to double hcp Nd, diamond Si and O₂ molecules.", "Nd is calculated as trivalent, with its 4f electrons held in the core, so their moment and levels are left out. Its PAW file is pslibrary's, regenerated with an added f projector that was set by agreement with VASP.", "Holding 4f in the core leaves false steps in formation energy from one lanthanide to the next. In our tests against measurement, and relative to La₂O₃, the sesquioxides in plain r²SCAN are bound too weakly by 0.4 eV for each Pr, 0.25 for Nd and 0.1 for Sm, and too strongly by up to 0.1 for Tb to Er and 0.2 for Tm. Gd's and Lu's, with 4f in the valence, are 0.15 and 0.2 too weak on that scale. The steps are smaller in alloys. The energy above the hull mostly cancels these steps. A frozen 4f shell overstates the lanthanides' contraction. In our r²SCAN tests against measured cells, insulators' volumes were typically 2% too large with Pr or Nd and 1 to 2% too small with Dy to Tm, against 0.5% too large with Y, La or Lu.", "The gap in r²SCAN is usually too narrow, but the 4f levels that are left out, above all Pr's and Tb's, can really lie inside a wide gap, and make the real one narrower still."], "caution": "Some of these results are doubtful; see the notes after them.", "values": {"formation_energy_eV_per_atom": -3.555, "energy_above_hull_meV_per_atom": 0, "band_gap_eV": 5.32, "gap_is_direct": false, "least_direct_gap_eV": 5.4, "density_g_per_cm3": 5.95, "volume_Å3_per_atom": 13.84, "magnetic_order_without_4f_moments": "none", "dimensions_of_bonding": 3, "is_polar": false, "nearest_neighbours_Å": {"Si–O": 1.6, "Nd–O": 2.35}, "neighbours": {"Nd1": "7 O at 2.35 to 2.59 Å", "Nd2": "9 O at 2.39 to 2.90 Å", "Si": "4 O at 1.60 to 1.65 Å [SiO₄ tetrahedron, angles 102 to 116°]", "O1": "4 Nd (1 at 2.35, 2 at 2.37 and 1 at 2.42 Å)", "O2, O3 and O4": "1 Si at 1.63 to 1.65 Å and 3 Nd at 2.39 to 2.59 Å", "O5": "1 Si at 1.60 Å and 3 Nd (1 at 2.51, 1 at 2.66 and 1 at 2.90 Å)"}, "shortest_distances_of_other_pairs_Å": {"Nd–Si": 3.16, "Nd–Nd": 3.51}, "lowest_mixture_of_other_formulas": [{"formula": "Nd2Si2O7", "space_group": "P2_1/c", "share_of_atoms": 0.688, "formation_energy_eV_per_atom": -3.446, "structure_is_from": "the Materials Project"}, {"formula": "Nd2O3", "space_group": "Ia-3", "share_of_atoms": 0.312, "formation_energy_eV_per_atom": -3.616, "structure_is_from": "the Materials Project"}], "energy_above_that_mixture_meV_per_atom": -56}, "structure": {"cell": {"a": 9.267, "b": 7.298, "c": 6.899, "beta": 108.3}, "sites": [["Nd", "4e", 0.0218, 0.124, 0.2348], ["Nd", "4e", 0.39, 0.1522, 0.0923], ["Si", "4e", 0.2985, 0.5826, 0.0436], ["O", "4e", 0.1169, 0.1231, 0.9536], ["O", "4e", 0.1182, 0.6347, 0.9937], ["O", "4e", 0.2956, 0.0692, 0.3655], ["O", "4e", 0.3653, 0.0389, 0.7512], ["O", "4e", 0.4069, 0.7434, 0.5584]], "relaxed_in": "r²SCAN", "before_relaxation": {"source": "a calculated one from the Materials Project", "space_group": "P2_1/c", "cell": {"a": 9.25, "b": 7.325, "c": 6.882, "beta": 108.3}, "sites": [["Nd", "4e", 0.0207, 0.1246, 0.2341], ["Nd", "4e", 0.3899, 0.1528, 0.0925], ["Si", "4e", 0.2985, 0.5813, 0.0435], ["O", "4e", 0.1164, 0.123, 0.9531], ["O", "4e", 0.1182, 0.6346, 0.9941], ["O", "4e", 0.2945, 0.0709, 0.3653], ["O", "4e", 0.366, 0.0391, 0.7522], ["O", "4e", 0.4078, 0.7461, 0.5568]]}}, "notes_on_the_results": {"notes": ["Through its 7 O, Nd1 shares edges with 8 Nd and 1 Si, and corners with 1 Nd and 2 Si. Through its 9 O, Nd2 shares faces with 3 Nd, edges with 4 Nd and 2 Si, and corners with 1 Nd and 4 Si. Through its 4 O, Si shares edges with 3 Nd, and corners with 6 Nd.", "Learned potentials relaxed some other structures of this formula and put them higher, and DFT didn't calculate them, so one may still be lower. The nearest is in space group C2/c, and is estimated to lie about 20 meV per atom higher.", "The relaxed crystal is itself among the listed phases, one from the Materials Project, and the Materials Project or the COD lists a sample in its space group.", "No moments survive from a start with parallel spins.", "The band gap is indirect, from the zone-boundary point k = (0.5, 0, 0) to Γ. The least direct gap lies at Γ. Here k is in the reciprocal axes of the conventional cell."]}, "run_times": {"relaxation_and_ground_state": ["The learned potential PET-OMat, first guess at the structure, which DFT may not use (32 atoms): 9 s on 4 vCPUs (Intel Xeon).", "Our DFT code, r²SCAN single point, 2 runs (32 atoms): 10 s (24 k-points, spin-polarised) and 14 s (90 k-points) on 16 vCPUs (AMD EPYC).", "Our DFT code, r²SCAN relaxation (32 atoms, 24 k-points, 6 steps): 14 s on 16 vCPUs (AMD EPYC).", "Our DFT code, r²SCAN single point with band energies, 2 runs (32 atoms, 24 k-points): 12 s (bands at 10 k-points) and 29 s (bands at 76 k-points) on 16 vCPUs (AMD EPYC).", "Together these used 22 vCPU-minutes."]}}